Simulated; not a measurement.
{"formula": "Ba5Ga2", "space_group": "Ibam", "property": "magnetic ground state among collinear orders", "method": {"name": "r²SCAN", "program": "dft", "known_error": "On metals with no moment on V to Ni or in an f shell in our tests, it told rightly whether a magnet has a net moment or is an antiferromagnet in 4 of 7, gave moments to 7 of 18 that have no magnetic order, and made weak magnets' moments several times too large. Its competing phases and elements may have used any of our builds. Put on one zero, their energies agreed within 0.13 meV per atom in nine of ten, but about one magnetic run in fifty ended in another state."}, "notes": ["The moments are spins alone, and a site's is that within a sphere whose radius is about 0.4 of its atom's shortest bond.", "The polarisation is averaged over about 0.1 eV."], "caution": "Some of these results are doubtful; see the notes after them.", "values": {"magnetic_order": "ferrimagnetic", "kind_of_order_is_decided_in_this_method": false, "net_moment_μB_per_formula_unit": 0.01, "magnetisation_T": 0.001, "site_moments_μB": {"Ga": -0.13}, "spin_polarisation_at_fermi_level_percent": 81, "whole_band_gap_of_the_insulating_spin_eV": 0.12, "list_of_orders": [{"order": "weak moments", "energy_meV_per_magnetic_atom": 0}, {"order": "no moments", "energy_meV_per_magnetic_atom": 1.5}]}, "structure": {"cell": {"a": 8.409, "b": 17.41, "c": 8.027}, "sites": [["Ba", "4a", 0, 0, 0.25], ["Ba", "8g", 0, 0.2299, 0.25], ["Ba", "8j", 0.1392, 0.4178, 0], ["Ga", "8j", 0.2501, 0.1194, 0]], "relaxed_in": "r²SCAN", "starting_structure": "a calculated one from the Alexandria database"}, "ground_state": {"method": "r²SCAN", "program": "dft", "energy_above_hull_meV_per_atom": 22}, "notes_on_the_results": {"notes": ["By their coarse meshes of k-points, the list's energies can be several meV off.", "The magnetic order is undecided, since the lowest states are too close to rank with confidence. The values are for one of them. The sites' moments are largely cancelled by an opposed spin that is spread over the other atoms and between them. DFT often gives a metal weak moments that the real one lacks, so this one's may not be real.", "This is the lowest state found from two collinear starts. The list's distances and energies, per Ga, are from rougher runs with fewer k-points, on the structure relaxed from parallel spins. With the two compared states relaxed and with the full k-points, the best other state whose large spins aren't parallel, which has no moments, lies 1.0 meV per Ga higher.", "It is a half-metal, with its gap in the spin of the negative moments. The polarisation's average reaches an edge of that gap, so the polarisation isn't a half-metal's 100% in the other spin, and the crystal may only be near one."]}}